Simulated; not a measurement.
{"formula": "Rb2Cd2O3", "space_group": "P2_1/c", "property": "refractive index and optical absorption", "method": {"name": "r²SCAN by independent particles, moved to HSE06's gap, without excitons, local fields, phonons or spin–orbit coupling", "program": "dft", "known_error": "In our tests on 54 crystals with direct gaps over 1.2 eV, it missed the refractive index measured below the gap by 3% on average, while Abbe numbers were about a quarter too high, and absorption near the edge was often only half the measured."}, "notes": ["The onsets share the error of HSE06's gap. In our tests on 31 oxides and halides of Zn, Cd, Ga, In, Ge, Sn or Sb, HSE06's gap was nearly always narrower than the measured one, by 0.55 eV on average.", "The remaining notes are on the crystal's structure and ground state.", "The gap of an oxide of Zn, Cd, In or tetravalent Sn in r²SCAN is often half the real one."], "values": {"refractive_index_at_long_wavelengths": 1.96, "electronic_permittivity": 3.86, "refractive_index_at_589_nm": 2.27, "refractive_index_at_589_nm_by_polarisation": {"at 54° from c": 2.21, "at 28° from a": 2.27, "along b": 2.33}, "birefringence_at_long_wavelengths": 0.04, "birefringence_at_589_nm": 0.125, "abbe_number": null, "onset_of_direct_absorption_at_1_per_μm_eV": 2.0, "onset_above_band_gap_eV": 0.05, "onset_of_direct_absorption_at_10_per_μm_eV": 2.8, "direct_absorption_at_589_nm_per_μm": 3.0, "efficiency_of_an_ideal_solar_cell_0.5_μm_thick_by_direct_absorption_percent": 22.3}, "structure": {"cell": {"a": 6.469, "b": 6.806, "c": 6.854, "beta": 115.72}, "sites": [["Rb", "4e", 0.1828, 0.1434, 0.4255], ["Cd", "4e", 0.3325, 0.6208, 0.5715], ["O", "2a", 0, 0, 0], ["O", "4e", 0.404, 0.6223, 0.2818]], "relaxed_in": "r²SCAN", "starting_structure": "a calculated one from the Materials Project"}, "ground_state": {"method": "r²SCAN", "program": "dft", "energy_above_hull_meV_per_atom": 0, "magnetic_order": "none"}, "notes_on_the_results": {"notes": ["Every transition is moved up by 0.86 eV, which makes the least direct gap 1.95 eV, as in HSE06. That is also its band gap.", "The transition across r²SCAN's least direct gap, at Γ, is allowed: its Kane energy 2|p|²/m is 1.25 eV, as a mean over polarisations. Another strong transition lies only 0.10 eV higher, and isn't counted.", "Some polarisation reaches 1 per μm at 1.95 eV, and at 2.12 eV all of them do, a spread of 0.17 eV. The first polarisation lies perpendicular to the bc plane and the last along c, 89° apart.", "Up to 9 eV, the mean ε₂, smoothed by 0.1 eV, has peaks of 1.9 at 4.4 eV and 2.6 at 7.6 eV.", "Light of 589 nm lies above the direct gap, so the index there is the real part of a complex one, which we haven't tested and which can change fast with the wavelength. The mean index doesn't rise from 656 nm to 486, where it is 2.16 and 2.13, so it has no Abbe number.", "Sunlight (AM1.5G) offers 15.8 mA/cm² above the band gap of 1.95 eV, of which a film 500 nm thick on a mirror, with no reflection at its front, absorbs 14.7. With only the radiative loss of a perfect absorber with that gap, a film's efficiency would be 22.3%."]}, "run_times": {"this_property": ["HSE06 single point with band energies (14 atoms, 72 k-points, bands at 5 k-points): 18 s on 16 vCPUs (AMD EPYC).", "r²SCAN single point with independent-particle optics (14 atoms, 60 k-points, 30-point k-mesh for the optics, 129 bands, k·p interpolation between the k-points): 50 s on 4 vCPUs (AMD EPYC).", "r²SCAN single point with independent-particle optics (14 atoms, 60 k-points, 1 k-point for the optics, 20 empty bands): 19 s on 4 vCPUs (AMD EPYC).", "Together these used 9.4 vCPU-minutes."]}}